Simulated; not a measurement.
{"material": "amorphous Zr₅₀Ti₄₂La₈ oxide", "nominal_atomic_percent": {"La": 2.7, "O": 66.22, "Ti": 14.19, "Zr": 16.89}, "how_its_cells_were_made": "The learned potential PET-MAD-S 1.6 cooled 6 melts of about 99 atoms (starting temperature 3400 to 3800 K) at 75 to 240 K/ps, with its pressure corrected to DFT's, to 45% of their starting temperature, and then to 300 K in a few ps. VASP, in r²SCAN+rVV10 without spin, then relaxed each glass's atoms and volume at 0 K. Springs kept the hot anions from pairing. So fast a quench leaves more disorder than a real glass has, and the composition may really crystallise or unmix.", "cells": 6, "density": {"method": "The volume that VASP's r²SCAN+rVV10 gave after the learned potential's quench.", "known_error": "It was 4% from the measured density (root mean square) in 45 oxide glasses and dense films.", "g_per_cm3": 5.0}, "thermal_conductivity": {"method": "Calculated by the harmonic theory of Allen and Feldman, in r²SCAN+rVV10 without spin, by our plane-wave PAW DFT code. That relaxed each cell's atoms again at its volume, to 0.003 eV/Å, and found its force constants by perturbation theory, at 500 eV and Γ. They were interpolated to 4×4×4 wavevectors, with the long-ranged forces of the Born charges. A mode's diffusivity sums its couplings to the others by the heat flux, and we gave that sum's delta function a Gaussian's standard deviation of 1.1 to 1.2 meV, which is four spacings of the lower half of the modes. The modes have Bose–Einstein statistics, and the structure is frozen at every temperature. Anharmonicity, the long free paths of sound waves, any electrons' heat and a film's interfaces are left out.", "known_error": "It usually reads low, and it failed its check on films. For about 55 bulk oxide glasses at room temperature, it gave a median 0.8 of the measured value, and 0.65 to 1.1 for eight in ten. About a quarter of those were measured as diffusivities, which we multiplied by our own heat capacities. For 19 oxide and nitride films the median was 0.8 too, but that range was 0.5 to 1.6, and it predicted the changes between one laboratory's films no better than assuming none. In–Zn and In–Ga–Zn oxides read 0.45 to 0.75, and no oxide of Hf or Zr could be checked. Other temperatures are nearly unchecked, and the cold values can be much lower still, as Si₃N₄'s was at 100 K.", "numerical_tests": "In tests on three to fourteen oxide cells each, other k-points, a higher cutoff or HSE06 moved the value at 300 K by under 2%. Twice the atoms moved Al₂O₃'s by 2%, and SiO₂'s by −1 ± 8%. VASP's force constants, with our own sum, agreed within 3% in two cells.", "cautions": ["Some of these results are doubtful; see the notes after them."], "at_300_k_w_per_m_k": 1.03, "its_standard_error_over_the_cells": 0.02, "by_cell_at_300_k_w_per_m_k": {"1": 1.03, "2": 0.942, "3": 1.09, "4": 1.09, "5": 1.05, "6": 0.972}, "thermal_diffusivity_at_300_k_mm2_per_s": 0.402, "by_temperature_w_per_m_k": {"100 K": 0.474, "150 K": 0.686, "200 K": 0.841, "250 K": 0.95, "300 K": 1.03, "400 K": 1.12, "500 K": 1.18, "600 K": 1.21}, "notes_on_the_results": {"cautions": ["In cells 1 and 3, some interpolated modes away from Γ are imaginary, and are left out."]}}, "minimum_thermal_conductivity": {"method": "Cahill and Pohl's formula, for comparison, with the speeds of sound from Voigt's averages of VASP's r²SCAN+rVV10 elastic constants. For those a learned potential proposed how the ions follow a strain.", "known_error": "For about 75 oxides and nitrides, the value at 300 K was a median 1.0 times the measured one, and 0.7 to 1.6 for eight in ten. Such cells' Young's moduli average about a fifth under the measured ones, so the speeds are probably a tenth low.", "longitudinal_and_transverse_speeds_km_per_s": [5.98, 3.08], "at_300_k_w_per_m_k": 1.1, "at_high_temperature_w_per_m_k": 1.3}, "thermodynamics": {"method": "Our harmonic sums over the same r²SCAN+rVV10 modes of our DFT code, at constant volume.", "known_error": "They weren't checked against measurements. They leave out anharmonicity, expansion, the glass transition and the configurational entropy.", "heat_capacity_j_per_g_k": {"100 K": 0.193, "150 K": 0.307, "200 K": 0.397, "250 K": 0.463, "300 K": 0.511, "400 K": 0.573, "500 K": 0.607, "600 K": 0.628}, "vibrational_entropy_at_300_k_j_per_k_and_mole_of_atoms": 18.5, "zero_point_energy_mev_per_atom": 70.1}, "vibrations": {"method": "Our sums over the same harmonic r²SCAN+rVV10 modes and Allen–Feldman diffusivities of our DFT code, with the cells pooled. A participation ratio is 1 where all atoms share a mode's energy equally.", "known_error": "They weren't checked against measurements. In four cells of various glasses, VASP's wavenumbers agreed within about 5 cm⁻¹ (root mean square). So small a cell describes the lowest band poorly, and overstates a localised mode's participation ratio.", "columns": ["per cent of the modes", "their mean diffusivity in mm²/s", "per cent of the conductivity at 300 K", "their mean participation ratio at Γ", "per cent of the infrared intensity at Γ, by the Born charges of every cell"], "by_wavenumber_per_cm": {"0 to 50": [1.2, 1.124, 4.4, 0.17, 0.1], "50 to 100": [5.3, 0.62, 10.7, 0.22, 0.9], "100 to 150": [8.1, 0.509, 13.2, 0.31, 1.8], "150 to 200": [8.7, 0.448, 12.2, 0.39, 3.8], "200 to 250": [8.9, 0.408, 10.9, 0.45, 7.6], "250 to 300": [8.8, 0.383, 9.7, 0.46, 9.6], "300 to 350": [8.3, 0.352, 7.9, 0.46, 10.6], "350 to 400": [8.2, 0.343, 7.2, 0.44, 13.9], "400 to 450": [7.9, 0.332, 6.2, 0.42, 11.8], "450 to 500": [7.4, 0.314, 5.1, 0.38, 11.1], "500 to 550": [6.3, 0.292, 3.7, 0.35, 8.9], "550 to 600": [5.5, 0.284, 2.9, 0.32, 6.7], "600 to 650": [3.9, 0.274, 1.8, 0.3, 4.1], "650 to 700": [2.8, 0.308, 1.3, 0.3, 2.6], "700 to 750": [3.3, 0.292, 1.3, 0.26, 2.1], "750 to 800": [2.7, 0.265, 0.8, 0.21, 1.5], "800 to 850": [1.7, 0.202, 0.4, 0.12, 1.6], "850 to 900": [1.0, 0.217, 0.2, 0.08, 1.1], "900 to 950": [0.2, 0.076, 0.0, 0.03, 0.3]}}, "dielectric_response": {"method": "Perturbation theory in r²SCAN+rVV10 by our DFT code, on a shifted 2×2×2 mesh, with the ions' part from the harmonic modes at Γ. One soft mode can dominate that part in a cell, so these are medians over every cell.", "known_error": "These weren't themselves checked against measurements. In 356 oxide cells both constants were a median 2% above those of a method in VASP, whose static constant erred by about 25% against measured oxides. That one was 1.6 to 1.8 times too high for five of nine films with much La or Zr, and only 0.4 to 0.6 of the four highest measured constants, those of Nb₂O₅, SrTa₂O₆, LaLuO₃ and a bismuth borate.", "electronic_dielectric_constant": 5.01, "static_dielectric_constant": 28.4, "mean_born_charges_e": {"La": 4.54, "O": -2.6, "Ti": 4.97, "Zr": 5.32}}, "notes_on_the_results": {"remarks": ["1 of the 6 melts showed Bragg peaks at first, and ended amorphous only when cooled again, faster."]}, "run_times": ["r²SCAN+rVV10 relaxation, perturbation theory with a field and Allen–Feldman sums in our DFT code, 6 runs (98 to 100 atoms): 481 to 620 s each on 16 vCPUs (AMD EPYC)."]}